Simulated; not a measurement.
{"formula": "BaCePt2As2", "space_group": "P-3m1", "property": "electric field gradients and quadrupole couplings", "method": {"name": "r²SCAN", "program": "dft", "known_error": "In our tests on 74 crystals, none a known magnet or with a U, 83 quadrupole couplings lay typically 10% from the measured ones, but small ones can be far off, and in four salts with nearly degenerate d orbitals Fe's Mössbauer splittings were mostly 1.6 to 3 times too large."}, "notes": ["The gradients are for atoms at rest. Vzz is the tensor's principal value of largest size. A coupling is the size of eQVzz/h, for the isotope's tabulated quadrupole moment Q (Stone, IAEA, INDC(NDS)-0833, 2021).", "Spin–orbit coupling is left out, which can move the gradients at and beside Ce and Pt. In our tests it moved some heavy elements' by next to nothing, and Bi's in Bi₂Se₃ by over half.", "The gradients are those of the magnetic state, whose order, uneven filling of the orbitals or slight distortion can give a site a gradient or an asymmetry that the structure's symmetry forbids. Where it makes a site's atoms differ, the largest is given. An NQR line leaves out the hyperfine field of that order, which would split it.", "The remaining notes are on the crystal's structure and ground state.", "r²SCAN leaves the 4f electron of trivalent Ce at the Fermi level, which can make an insulator a metal. A partly filled 4f shell has several states in r²SCAN, and a calculation can end in one that is up to 0.1 eV per atom above the lowest.", "r²SCAN can give a metal moments that are too large, or that the real one lacks, and can choose the wrong order."], "caution": "Some of these results are doubtful; see the notes after them.", "values": {"sites": {"Ba": {"Vzz_1e21_V_per_m2": -7.04, "asymmetry": 0.0, "isotope": "137Ba", "quadrupole_coupling_size_MHz": 40.2, "highest_NQR_line_MHz": 20.1}, "Ce": {"Vzz_1e21_V_per_m2": null}, "Pt": {"Vzz_1e21_V_per_m2": null}, "As": {"Vzz_1e21_V_per_m2": -14.4, "asymmetry": 0.0, "Vzz_axis": "along c", "isotope": "75As", "quadrupole_coupling_size_MHz": 108, "highest_NQR_line_MHz": 54.1}}}, "structure": {"cell": {"a": 4.344, "c": 8.759}, "sites": [["Ba", "1a", 0, 0, 0], ["Ce", "1b", 0, 0, 0.5], ["Pt", "2d", "1/3", "2/3", 0.2829], ["As", "2d", "1/3", "2/3", 0.7341]], "relaxed_in": "r²SCAN", "starting_structure": "a calculated one from the Alexandria database"}, "ground_state": {"method": "r²SCAN", "program": "dft", "energy_above_hull_meV_per_atom": 0, "magnetic_order": "ferromagnetic", "kind_of_order_is_decided_in_this_method": false}, "notes_on_the_results": {"notes": ["In 10²¹ V/m², Vzz comes out as +1.05 (asymmetry 0.00) at Ce. That isn't given as a value, since the f shell may be partly filled, and this calculation can't be relied on for which of its orbitals are filled.", "In 10²¹ V/m², Vzz comes out as +33.9 (asymmetry 0.00) at Pt. That isn't given as a value, since it's what is left of large parts that cancel, on which our codes have disagreed.", "By Löwdin's projections, As's p orbital along the axis of Vzz holds 1.41 electrons, and the two across it 1.20 each on average. These counts move charge from anions to cations, so they compare only between sites with like neighbours, and to about 0.03 electron. In our tests such counts followed large changes of a gradient, but not always those of about 10%.", "At Ba, a coarser mesh of k-points may change the gradient by up to a quarter, or by 0.04 × 10²¹ V/m² where it is small.", "The remaining notes are on the crystal's structure and ground state.", "The magnetic order is undecided, since the lowest states are too close to rank with confidence."]}, "run_times": {"this_property": ["r²SCAN single point with electric field gradients, 2 runs (6 atoms, spin-polarised): 27 s (1,800 k-points) and 60 s (3,087 k-points) on 16 vCPUs.", "r²SCAN single point (6 atoms, 882 k-points, spin-polarised): 2.8 min on 4 vCPUs (Intel Xeon).", "Together these used 34 vCPU-minutes."]}}